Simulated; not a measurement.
{"property": "core-level binding energies and their shifts (XPS)", "surface": "bare RuAl(110)", "species": "Co(CO)3(NO) (tricarbonyl(nitrosyl)cobalt), adsorbed whole. Its N is bonded to 1 Al and 2 Ru of the surface; its Co is bonded to 2 Al and 1 Ru of the surface; 2 of its C are each bonded to 1 Al and 2 Ru of the surface; 3 of its O are each bonded to 1 Ru of the surface.", "structure_from": "r²SCAN+rVV10 in our DFT code relaxed it, after a search with a learned potential. It's the lowest structure found in which the adsorbate stays whole, but the search also met a lower product of a reaction. In that functional it lies at -4.09 eV from the clean slab and the free adsorbate.", "series": ["Core levels after adsorption of compounds of Co on bare RuAl(110), changing the ligands", "Core levels after adsorption of Co(CO)3(NO) on bare silicides and aluminides, changing the compound"], "slab": "The slab was cut from the bulk crystal, with 4 atomic layers. The lowest 2 are held at the bulk's places. Here its cell has 32 Ru, 32 Al, Co, 3 C, 4 O and N in all, on 1.00 nm², which makes 1.00 of the added species per nm².", "definition": "A binding energy is the energy that takes one electron out of that atom's core shell, with the other electrons relaxed and the nuclei held, as in the main line of an X-ray photoelectron spectrum (XPS). It counts from the Fermi level. For a shift from a gas, the clean face's work function is added. A shift is this line less the other, so that a positive one is a higher binding energy. Its initial-state part is the change in the depth of the shell's Kohn–Sham level without a hole, and its final-state part is the rest, which is negative where the hole is better screened. Satellites, multiplets and vibrations are left out.", "method": "Plane-wave PAW DFT in VASP 6.6.1, in r²SCAN, RPBE and PBEsol, all on that one structure, with a cutoff of 450 eV, real-space projectors, Gaussian smearing of 0.15 eV, a Γ-centred 3×3 mesh, and the Coulomb kernel cut off across the vacuum. The PAW files are Ru, Al_GW, Co, C, O and N_GW. Each energy is the difference of two self-consistent total energies, with and without the hole (ΔSCF). The hole is spherical and has no spin, and the rest of the core is frozen. The runs have no spin. The electron goes to the Fermi level. Our own classical correction, for a charge and its mirror image with the calculated dipole, takes out the repulsion of the hole's periodic images. Charges are Bader's, from critic2, and count the hole's own. They're only a rough guide to a shift, since a hole makes its atom's basin swell, and the border between two atoms of one element moves easily. So a species' gain of Bader electrons overstates what the hole draws from the slab, most of all where its atom is bonded to the surface. A bond here is a distance within about 0.4 Å of the sum of two covalent radii.", "scale": "The calculation gives only differences, so each functional is made to match one measured line of each element, which no shift depends on: Co 2p3/2 at 778.06 eV from the Fermi level in CoTe₂ (as given by Shelke et al., 2025); O 1s at 539.9 eV in H2O gas (as given by Ozaki et al., 2016); N 1s at 405.52 eV in NH3 gas (as given by Jana and Herbert, 2023); C 1s at 290.84 eV in CH4 gas (as given by Wang and Chong, 2025); Ru 3d5/2 at 280 eV from the Fermi level in ruthenium (as given by the X-Ray Data Booklet); Al 2p3/2 at 72.7 eV from the Fermi level in aluminium (as given by Preobrajenski et al., 2021).", "known_errors": "Our lab check was on faces of metals, clean and with atoms or small molecules. r²SCAN missed 19 measured shifts of the substrate's own top atoms by 0.07 eV on average, or 20% of their mean size (RPBE by 0.06 eV and PBEsol by 0.06 eV), and by 0.1 at most, and had the right sign in 15 of the 15 of 0.2 eV or more. It missed 34 binding energies by 0.20 eV on average, or 0.05% (RPBE by 0.26 eV and PBEsol by 0.27 eV), and by 0.7 at most. In a change of those from one species or surface to another it missed by 0.29 eV, or 23% of the changes' mean size. That met our own marks. It had no case like this one, with such a species on this sort of substrate, so these values' errors may be larger. A transition metal's own line in a compound is less sure: r²SCAN missed 6 measured shifts of Ti, Cr, Fe and Co between gases by 0.45 eV on average, or 18% (HSE06 by 0.30 eV). The scale of Co, Ru and Al is set in a metallic crystal, and carries over to other materials less well. On such scales r²SCAN's binding energies of gases were off from measurements by -0.1 to +0.1 eV for Sn, -1.2 to -0.3 eV for Ti, -1.1 to -0.3 eV for Cr, +0.3 to +0.4 eV for Fe and +0.2 to +0.9 eV for Co (at most 0.3%), and no other element was tested. A distance between such a line and another element's has that error too, and shifts between like compounds should be surer. On the molecules by which we chose the PAW files, r²SCAN's shifts differed on average from those of all-electron PySCF, whose whole core relaxes, by 0.04 eV for Co (5%; 2 molecules; 0.17 eV in the final-state part alone), 0.03 eV for O (2%; 8 molecules; 0.05 eV in the final-state part alone), 0.04 eV for N (1%; 8 molecules; 0.02 eV in the final-state part alone), 0.05 eV for C (1%; 10 molecules; 0.03 eV in the final-state part alone), 0.34 eV for Ru (5%; 3 molecules; 0.07 eV in the final-state part alone) and 0.15 eV for Al (6%; 6 molecules; 0.09 eV in the final-state part alone). In tests on Al, Cu or Ru, a line moved by 0.02 eV on average and 0.07 at most with the holes twice as far apart, at the same coverage (6 holes, in PBEsol); by 0.01 eV on average and 0.02 at most with a finer k-mesh (6 holes, in PBEsol); by 0.04 eV on average and 0.14 at most with a cutoff of 600 eV and exact projectors (6 holes, in r²SCAN). At the top of a tall species the holes' distance moved one by 0.11 eV. No thicker slab of a metal was tested. No shift of a surface species from a free molecule was checked against measurements, and such a one also has the error of the face's vacuum level. The lines are for this coverage, and include the field of the species in the other cells. In three PBEsol tests outside metals, a quarter of the coverage moved a line by 0.14 to 0.37 eV, or 14 to 27% of the species' change to the vacuum level. A line also depends on its structure: bonds 0.02 Å shorter moved one molecule's Hf 4f by 0.22 eV.", "not_calculated": "The lines of 2 further sorts of atom in or beside the species.", "substrate": {"about": "Its own lines are of a hole in a supercell of 128 atoms of the bulk crystal, at the slab's calculated lattice. The scales' crystals have lattices of their own, so even a pure metal's line can differ a little from the one that sets its scale.", "binding_energy_eV": {"Ru 3d5/2": {"r²SCAN": 278.67, "RPBE": 278.71, "PBEsol": 278.68}, "Al 2p3/2": {"r²SCAN": 71.62, "RPBE": 71.71, "PBEsol": 71.67}}, "clean_face's_work_function_eV": {"r²SCAN": 4.75, "RPBE": 4.58, "PBEsol": 4.8}, "work_function_with_the_species_in_r²SCAN_eV": 5.52}, "lines": [{"line": "Co 2p3/2", "atom": "Co1", "which_is": "Co in Co(CO)3(NO), bonded to 3 C and N, and to 2 Al and Ru of the surface", "atoms_like_it_with_itself": 1, "bond_lengths_ang": {"C": [1.77, 1.92, 1.93], "N": [1.92], "surface Al": [2.45, 2.51], "surface Ru": [2.57]}, "height_over_the_clean_face's_outermost_heavy_atom_ang": 1.8, "binding_energy_eV": {"r²SCAN": 778.98, "RPBE": 779.03, "PBEsol": 779.04}, "shifts": [{"from": "free Co(CO)3(NO)'s Co bonded to N and 3 C", "eV": {"r²SCAN": -4.04, "RPBE": -3.97, "PBEsol": -3.85}, "initial-state_part_in_r²SCAN_eV": -1.17, "final-state_part_in_r²SCAN_eV": -2.87}], "in_r²SCAN": {"bader_charge_without_and_with_the_hole_e": [0.29, 0.23], "species'_gain_of_bader_electrons_with_the_hole": 0.89, "correction_for_the_hole's_images_already_included_eV": 0.0}}, {"line": "O 1s", "atom": "O2", "which_is": "O in Co(CO)3(NO), bonded to N, and to Ru of the surface", "atoms_like_it_with_itself": 1, "bond_lengths_ang": {"N": [1.29], "surface Ru": [2.13]}, "height_over_the_clean_face's_outermost_heavy_atom_ang": 2.1, "binding_energy_eV": {"r²SCAN": 530.82, "RPBE": 530.9, "PBEsol": 531.08}, "shifts": [{"from": "free Co(CO)3(NO)'s O bonded to N", "eV": {"r²SCAN": -4.68, "RPBE": -4.63, "PBEsol": -4.51}, "initial-state_part_in_r²SCAN_eV": -1.73, "final-state_part_in_r²SCAN_eV": -2.95}], "in_r²SCAN": {"bader_charge_without_and_with_the_hole_e": [-0.51, -0.43], "species'_gain_of_bader_electrons_with_the_hole": 0.89, "correction_for_the_hole's_images_already_included_eV": 0.0}}, {"line": "N 1s", "atom": "N3", "which_is": "N in Co(CO)3(NO), bonded to O and Co, and to 2 Ru and Al of the surface", "atoms_like_it_with_itself": 1, "bond_lengths_ang": {"O": [1.29], "Co": [1.92], "surface Ru": [1.98, 2.21], "surface Al": [2.12]}, "height_over_the_clean_face's_outermost_heavy_atom_ang": 1.4, "binding_energy_eV": {"r²SCAN": 399.47, "RPBE": 399.53, "PBEsol": 399.77}, "shifts": [{"from": "free Co(CO)3(NO)'s N bonded to O and Co", "eV": {"r²SCAN": -4.3, "RPBE": -4.12, "PBEsol": -4.0}, "initial-state_part_in_r²SCAN_eV": -1.16, "final-state_part_in_r²SCAN_eV": -3.14}], "in_r²SCAN": {"bader_charge_without_and_with_the_hole_e": [-0.52, -0.69], "species'_gain_of_bader_electrons_with_the_hole": 0.99, "correction_for_the_hole's_images_already_included_eV": 0.0}}, {"line": "C 1s", "atom": "C4", "which_is": "C in Co(CO)3(NO), bonded to O and Co, and to 2 Ru and Al of the surface", "atoms_like_it_with_itself": 2, "bond_lengths_ang": {"O": [1.23], "Co": [1.92], "surface Ru": [2.11, 2.23], "surface Al": [2.24]}, "height_over_the_clean_face's_outermost_heavy_atom_ang": 1.6, "binding_energy_eV": {"r²SCAN": 285.31, "RPBE": 285.32, "PBEsol": 285.53}, "shifts": [{"from": "free Co(CO)3(NO)'s C bonded to O and Co", "eV": {"r²SCAN": -3.81, "RPBE": -3.62, "PBEsol": -3.52}, "initial-state_part_in_r²SCAN_eV": -0.28, "final-state_part_in_r²SCAN_eV": -3.53}], "in_r²SCAN": {"bader_charge_without_and_with_the_hole_e": [0.34, -0.31], "species'_gain_of_bader_electrons_with_the_hole": 1.05, "range_of_the_like_atoms'_initial-state_shifts_from_this_one_eV": [0.0, 0.1], "correction_for_the_hole's_images_already_included_eV": 0.0}}, {"line": "O 1s", "atom": "O5", "which_is": "O in Co(CO)3(NO), bonded to C, and to Ru of the surface", "atoms_like_it_with_itself": 2, "bond_lengths_ang": {"C": [1.23], "surface Ru": [2.23]}, "height_over_the_clean_face's_outermost_heavy_atom_ang": 2.2, "binding_energy_eV": {"r²SCAN": 530.85, "RPBE": 530.88, "PBEsol": 531.03}, "shifts": [{"from": "free Co(CO)3(NO)'s O bonded to C", "eV": {"r²SCAN": -4.49, "RPBE": -4.4, "PBEsol": -4.26}, "initial-state_part_in_r²SCAN_eV": -1.04, "final-state_part_in_r²SCAN_eV": -3.45}], "in_r²SCAN": {"bader_charge_without_and_with_the_hole_e": [-1.11, -0.75], "species'_gain_of_bader_electrons_with_the_hole": 0.89, "range_of_the_like_atoms'_initial-state_shifts_from_this_one_eV": [0.0, 0.06], "correction_for_the_hole's_images_already_included_eV": 0.0}}, {"line": "O 1s", "atom": "O6", "which_is": "O in Co(CO)3(NO), bonded to C", "atoms_like_it_with_itself": 1, "bond_lengths_ang": {"C": [1.14]}, "height_over_the_clean_face's_outermost_heavy_atom_ang": 4.6, "doubt": "The hole draws much of an electron from the slab, although it lies over 4 Å above the surface. That state may be weak in a spectrum, whose main line would then lie higher.", "binding_energy_eV": {"r²SCAN": 532.45, "RPBE": 532.41, "PBEsol": 532.5}, "shifts": [{"from": "free Co(CO)3(NO)'s O bonded to C", "eV": {"r²SCAN": -2.89, "RPBE": -2.87, "PBEsol": -2.79}, "initial-state_part_in_r²SCAN_eV": -0.5, "final-state_part_in_r²SCAN_eV": -2.39}], "in_r²SCAN": {"bader_charge_without_and_with_the_hole_e": [-1.13, -0.71], "species'_gain_of_bader_electrons_with_the_hole": 0.9, "correction_for_the_hole's_images_already_included_eV": -0.06}}, {"line": "C 1s", "atom": "C7", "which_is": "C in Co(CO)3(NO), bonded to O and Co", "atoms_like_it_with_itself": 1, "bond_lengths_ang": {"O": [1.14], "Co": [1.77]}, "height_over_the_clean_face's_outermost_heavy_atom_ang": 3.5, "binding_energy_eV": {"r²SCAN": 285.85, "RPBE": 285.68, "PBEsol": 285.89}, "shifts": [{"from": "free Co(CO)3(NO)'s C bonded to O and Co", "eV": {"r²SCAN": -3.28, "RPBE": -3.25, "PBEsol": -3.16}, "initial-state_part_in_r²SCAN_eV": -0.61, "final-state_part_in_r²SCAN_eV": -2.67}], "in_r²SCAN": {"bader_charge_without_and_with_the_hole_e": [1.03, 0.39], "species'_gain_of_bader_electrons_with_the_hole": 0.95, "correction_for_the_hole's_images_already_included_eV": -0.01}}, {"line": "Ru 3d5/2", "atom": "Ru8", "which_is": "surface Ru bonded to 6 Al and 4 Ru, and to 2 C and Co of the species", "atoms_like_it_with_itself": 1, "bond_lengths_ang": {"Al": [2.57, 2.6, 2.62, 2.71, 2.73, 2.76], "Ru": [2.9, 2.92, 3.06, 3.12], "species C": [2.07, 2.11], "species Co": [2.57]}, "height_over_the_clean_face's_outermost_heavy_atom_ang": 0.2, "binding_energy_eV": {"r²SCAN": 279.29, "RPBE": 279.31, "PBEsol": 279.28}, "shifts": [{"from": "the substrate's own line", "eV": {"r²SCAN": 0.62, "RPBE": 0.6, "PBEsol": 0.59}, "initial-state_part_in_r²SCAN_eV": 0.55, "final-state_part_in_r²SCAN_eV": 0.07}], "in_r²SCAN": {"bader_charge_without_and_with_the_hole_e": [-0.99, -1.0], "correction_for_the_hole's_images_already_included_eV": 0.0}}, {"line": "Al 2p3/2", "atom": "Al9", "which_is": "surface Al bonded to 6 Ru and 3 Al, and to N, C and Co of the species", "atoms_like_it_with_itself": 1, "bond_lengths_ang": {"Ru": [2.41, 2.47, 2.51, 2.56, 2.62, 2.71], "Al": [2.82, 2.87, 2.9], "species N": [2.12], "species C": [2.33], "species Co": [2.45]}, "height_over_the_clean_face's_outermost_heavy_atom_ang": -0.2, "binding_energy_eV": {"r²SCAN": 72.41, "RPBE": 72.46, "PBEsol": 72.42}, "shifts": [{"from": "the substrate's own line", "eV": {"r²SCAN": 0.79, "RPBE": 0.76, "PBEsol": 0.75}, "initial-state_part_in_r²SCAN_eV": 0.79, "final-state_part_in_r²SCAN_eV": 0.0}], "in_r²SCAN": {"bader_charge_without_and_with_the_hole_e": [2.07, 0.86], "correction_for_the_hole's_images_already_included_eV": 0.0}}, {"line": "Ru 3d5/2", "atom": "Ru10", "which_is": "surface Ru bonded to 6 Al and 4 Ru, and to C and O of the species", "atoms_like_it_with_itself": 2, "bond_lengths_ang": {"Al": [2.51, 2.57, 2.6, 2.61, 2.63, 2.65], "Ru": [2.92, 3.0, 3.03, 3.09], "species C": [2.22], "species O": [2.3]}, "height_over_the_clean_face's_outermost_heavy_atom_ang": 0.1, "binding_energy_eV": {"r²SCAN": 278.85, "RPBE": 278.88, "PBEsol": 278.86}, "shifts": [{"from": "the substrate's own line", "eV": {"r²SCAN": 0.19, "RPBE": 0.17, "PBEsol": 0.18}, "initial-state_part_in_r²SCAN_eV": 0.25, "final-state_part_in_r²SCAN_eV": -0.06}], "in_r²SCAN": {"bader_charge_without_and_with_the_hole_e": [-1.47, -1.34], "range_of_the_like_atoms'_initial-state_shifts_from_this_one_eV": [0.0, 0.08], "correction_for_the_hole's_images_already_included_eV": 0.0}}, {"line": "Ru 3d5/2", "atom": "Ru11", "which_is": "surface Ru bonded to 6 Al and 4 Ru, and to O and N of the species", "atoms_like_it_with_itself": 1, "bond_lengths_ang": {"Al": [2.56, 2.59, 2.61, 2.63, 2.63, 2.71], "Ru": [2.9, 3.02, 3.05, 3.08], "species O": [2.13], "species N": [2.21]}, "height_over_the_clean_face's_outermost_heavy_atom_ang": 0.1, "binding_energy_eV": {"r²SCAN": 279.13, "RPBE": 279.14, "PBEsol": 279.12}, "shifts": [{"from": "the substrate's own line", "eV": {"r²SCAN": 0.46, "RPBE": 0.43, "PBEsol": 0.44}, "initial-state_part_in_r²SCAN_eV": 0.57, "final-state_part_in_r²SCAN_eV": -0.11}], "in_r²SCAN": {"bader_charge_without_and_with_the_hole_e": [-1.24, -1.16], "correction_for_the_hole's_images_already_included_eV": 0.0}}], "agreement_of_the_functionals": {"shifts_whose_sign_they_agree_on": 11, "shifts_whose_sign_they_disagree_on": 0, "their_mean_span": "0.14 eV, or 5% of the shifts' mean size"}, "clean_face's_top_atoms'_binding_energies_in_r²SCAN_eV": ["Ru bonded to 6 Al and 4 Ru, 0.0 Å deep: 278.53", "Al bonded to 6 Ru and 4 Al, 0.0 Å deep: 71.71", "Al bonded to 8 Ru and 6 Al, 2.1 Å deep: 71.68", "Ru bonded to 8 Al and 6 Ru, 2.1 Å deep: 278.81"], "structure": {"about": "In Å, with z along the outward normal. The atoms with lines are numbered, and the rest of the species and the slab's nearest atoms follow.", "cell_ang": [[11.907, 0.0, 0.0], [-5.954, 8.42, 0.0], [0.0, 0.0, 21.0]], "atoms": ["Co1 0.00 0.00 0.00", "O2 -2.06 2.06 0.33", "N3 -1.16 1.47 -0.40", "C4 1.46 -1.23 -0.21", "O5 2.37 -1.72 0.46", "O6 0.39 0.44 2.85", "C7 0.24 0.29 1.73", "Ru8 0.09 -2.00 -1.61", "Al9 -1.46 0.09 -1.96", "Ru10 -2.83 -2.00 -1.69", "Ru11 -2.80 2.26 -1.66", "C -1.30 -1.42 -0.19", "O -2.19 -1.86 0.52", "Ru 0.10 2.28 -1.69", "Ru 2.99 -1.94 -1.67", "Al 1.65 0.26 -1.87", "Ru -2.88 0.16 -3.91", "Ru 0.11 0.15 -3.87", "Al -4.40 -4.03 -1.79", "Al -1.34 -4.12 -1.83", "Al -4.36 4.31 -1.82", "Al -1.39 4.45 -1.81", "Al -4.33 0.13 -1.80", "Al -1.39 -1.97 -3.88", "Al -1.37 2.27 -3.87", "Al -4.36 -1.95 -3.86", "Al -4.35 2.26 -3.87", "Al 1.60 -1.96 -3.88", "Ru -2.87 -4.04 -3.88", "Ru -5.82 2.22 -1.80", "Ru -5.86 -1.91 -1.80", "Ru -2.87 4.36 -3.87", "Ru 0.11 -4.05 -3.88"]}, "run_times": ["the ground state of a slab in VASP, in PBEsol and then RPBE and then r²SCAN (73 atoms): 1,518 s on 16 vCPUs (AMD EPYC).", "a core hole of a slab in VASP, in PBEsol and then RPBE and then r²SCAN, 11 runs (73 atoms): 740 to 1,529 s each on 16 vCPUs (AMD EPYC, Intel Xeon)."]}